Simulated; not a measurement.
{"formula": "MoMnIrGe", "space_group": "F-43m", "property": "magnetic ground state among collinear orders", "method": {"name": "r²SCAN", "program": "dft", "known_error": "On metals of V to Ni other than oxides and halides in our tests, it told rightly whether a magnet has a net moment or is an antiferromagnet in 82 of 96, made strong magnets' net moments 14% too large on average, and gave moments to 13 of 22 that have no magnetic order. Its competing phases and elements may have used any of our builds. Put on one zero, their energies agreed within 0.13 meV per atom in nine of ten, but about one magnetic run in fifty ended in another state."}, "notes": ["The moments are spins alone, and a site's is that within a sphere whose radius is about 0.4 of its atom's shortest bond.", "The values with spin–orbit coupling rest on a further run, with no atom moved and the spins started along c. All the others leave it out.", "The polarisation is averaged over about 0.1 eV.", "Moments that are too large can reverse the polarisation's sign, as they do in iron.", "In our tests r²SCAN made most magnetic metals' net moments too large, a few by over half. A weak moment can be several times too large, and even a large one may not be real."], "caution": "Some of these results are doubtful; see the notes after them.", "structure": {"cell": {"a": 6.08}, "sites": [["Mo", "4a", 0, 0, 0], ["Mn", "4c", 0.25, 0.25, 0.25], ["Ir", "4b", 0.5, 0.5, 0.5], ["Ge", "4d", 0.75, 0.75, 0.75]], "relaxed_in": "r²SCAN", "starting_structure": "a calculated one from the Alexandria database"}, "values": {"magnetic_order": "ferrimagnetic", "kind_of_order_is_decided_in_this_method": true, "net_moment_μB_per_formula_unit": 2.07, "magnetisation_T": 0.43, "site_moments_μB": {"Mo": -0.98, "Mn": 3.21, "Ir": 0.04}, "spin_polarisation_at_fermi_level_percent": 82, "with_spin_orbit": {"sizes_of_spin_moments_μB": {"Mo": 0.96, "Mn": 3.2}, "net_spin_moment_μB_per_formula_unit": 2.08}, "without_it_on_the_same_k_points": {"sizes_of_spin_moments_μB": {"Mo": 0.97, "Mn": 3.21}, "net_spin_moment_μB_per_formula_unit": 2.08}, "list_of_orders": [{"order": "parallel spins on Mn with Mo opposed", "energy_meV_per_magnetic_atom": 0}, {"order": "spins opposed in 1/4 of the Mn–Mn pairs at 4.30 Å and half at 6.08 Å", "energy_meV_per_magnetic_atom": 40}, {"order": "spins opposed in half of the Mn–Mn pairs at 4.30 Å and all at 6.08 Å", "energy_meV_per_magnetic_atom": 126}, {"order": "spins opposed in 2/3 of the Mn–Mn pairs at 4.30 Å and 1/3 at 6.08 Å", "energy_meV_per_magnetic_atom": 161}]}, "ground_state": {"method": "r²SCAN", "program": "dft", "energy_above_hull_meV_per_atom": 97}, "notes_on_the_results": {"notes": ["By their coarse meshes of k-points, the list's energies can be several meV off.", "This is the lowest state found from six collinear starts. The list's distances and energies, per Mn, are from rougher runs with fewer k-points, on the structure relaxed from parallel spins. With the two compared states relaxed and with the full k-points, the best other state whose large spins aren't parallel lies 36 meV per Mn higher. The best other state turns over less often than the simplest orders do, as with two layers up and two down, or unevenly, as with one spin in four. Against parallel spins, the lowest of the simplest lies at +123 meV per Mn with the full k-points. The list leaves out further states, from +172 up."]}}